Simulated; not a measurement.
{"film": "amorphous In–Ga–Zn oxide (In:Ga:Zn = 5:1:3)", "defect": "one Cl in place of an O", "series": "Cl atoms in place of O in amorphous In–Ga–Zn oxide (In:Ga:Zn = 5:1:3), from site to site", "method": "Plane-wave PAW DFT in our DFT code, at the one k-point (¼, ¼, ¼) and at the film's own fixed lattice. r²SCAN found the structures, with the middle of a smooth cutoff at 330 eV in the searches and then at 540 eV. HSE06, DD-PBE0 and HISS are single points at those structures, at 510 eV. DD-PBE0 has 1/ε∞ = 0.255 of exact exchange, by the film's calculated ε∞, and HISS is a double range-separated hybrid. An even number of electrons was relaxed without spin, and then tested for a lower magnetic state in r²SCAN, but not in the hybrids. \"HSE06, relaxed\" is no single point, but has each structure converged again in HSE06. At each charge DFT relaxed starting structures about the site. Where a first round of those gave a form of the wanted sort, with an even number of electrons, a learned potential proposed more. The lowest form of that sort was taken, which needn't be the lowest in the cell. Where hops were searched, it then settled, step by step, into any lower minimum that it reaches with its charge kept, either over less than 0.2 eV or, if that minimum is no hop away, by a way no higher than its lowest hop. The film wasn't annealed about it. At +1 it's the ion Cl⁻ at the chosen O's site, or within 2.5 Å of it. At −1, r²SCAN searched for a form that traps two further electrons on metals, of which one lies within 4.2 Å of that site or of the ion. Where there is none, or the level (+1/−1) lies over the conduction edge, it's a shallow donor as far as this search shows, and any such trap is at most metastable. Its starts had the ion at or beside its site, so that form and level are for an ion that has had no time to diffuse away. Parting into a neutral vacancy and a distant ion is often lower, and is estimated apart, where both were calculated. That adds the vacancy's formation energy to that of the added ion that is its cell's lowest in r²SCAN, with no interaction or barrier. Charge 0 wasn't searched, since all three traps of one electron that we tested gave it to the band in a larger cell. A formation energy has the Fermi level at the same method's conduction edge, counts Cl from ½Cl₂ and O from ½O₂ at rest, and has Kumagai and Oba's correction for a charge's images. A level (q/q′) is the Fermi level at which those charges' lowest forms tie. Unless they say otherwise, levels are counted from the same method's conduction edge in the perfect cell, with its atoms at rest, so a positive one is in the band. The valence edge is that cell's highest filled level, and a level under it means that the holes would rather be in the band. Two charges' forms may lie at different places, and what is calculated from both then includes the energy of that move. The edges are from a 2×2×2 mesh through Γ. Electrons that spread over more than a quarter of the atoms are the band's, and give no value. Atoms' charges and spins, lengths and harmonic wavenumbers are r²SCAN's, the last with all but the defect's own atoms held. A free energy adds the ideal gases, those atoms' modes and an O₂'s spin states, less the chosen O's three modes for each O of the film that those atoms include or replace, and no other change in the film's vibrations or edges. To see whether the glass itself had relaxed, each of r²SCAN's forms was undone and relaxed, which can miss a gain. A form one hop away wasn't, and may include one. It's the end of a hop that was recorded, and others may end lower. In, Ga and Zn count as bonded to O, F or N within 2.65, 2.35 and 2.5 Å, and to Cl within 0.35 more. Two anions are bonded within 2.1 Å, or 2.3 with Cl. A metal's count of O leaves out an added O₂. Its bond to O is broken or made if it passes that length by 0.15 Å on both sides. Coordinates are in Å from the middle of the defect's anions, or from the O that has most of a lone hole, as are a form's distances to the chosen site and to other forms. The film's change leaves out any atom that is added or taken out, with its bonds.", "film's_making": "The film is modelled by 6 cubic, periodic and stoichiometric cells of 168 atoms, with no surface and no hydrogen of their own. A learned potential cooled each from a melt, at 10 K/ps from 1,900 to 700 K, at no pressure. 2 more of this film's cells were dropped for beginning to crystallise. r²SCAN relaxed the cells to zero pressure, though a cube keeps a shear stress of about 1 GPa, and aged them: it put a vacancy (neutral, and +2) or a proton at each O, or a hydride beside each metal atom, relaxed, undid that and relaxed again, and kept any form that was over 0.04 eV lower with no O–O or metal–metal bond. A wider search can still find lower ones. A sputtered or ALD film isn't made so, and its structure may differ.", "known_errors": "At 30 sites of ten such defects in three compositions, r²SCAN's search was repeated with up to twice the starts and other random shakes. Of their 55 forms, 51 kept their energy within 0.05 eV. The other four differed by 0.3 to 0.5 eV (20 to 35% of r²SCAN's mean gap), two each way, so a search can miss a lower form. The two that fell were among the five traps beside F or Cl, so the level (+1/−1) may well be too high, there by 0.15 eV. In cells four times as large, relaxed again in r²SCAN at the lower cutoff and with no new search, 55 formation energies moved by 0.13 eV, and 39 levels by 0.12 (root mean squares; both about 9% of that gap). Those of charged added O, of two holes and of two trapped electrons moved by up to 0.5. At the same structures, 16 r²SCAN levels differed in VASP by 0.04 eV, and 47 formation energies by 0.08 (root mean squares; 3 and 6% of that gap). At 15 sites this defect's formation energy at +1 was higher there, by 0.13 eV (9%) on average, for a reason that we haven't traced. From each method's conduction edge, 27 two-electron levels of added O, and of N, F or Cl in an O's place, lay on average 0.60 eV higher in r²SCAN than in the RPA with G₀W₀'s edge, and 0.42 higher in HSE06 (20 and 14% of G₀W₀'s gap). DD-PBE0's and HISS's differed from the RPA's by 2 and 4% of it (root mean squares).", "lab_check": "No energy or level of this defect in an amorphous film was compared with a measurement, so those and their trends with composition are unchecked. In crystals, the enthalpies of making ZnCl₂, GaCl₃ and InCl₃ from their metals' oxides and Cl₂, with O₂ given off, were compared with measured ones, at 298 K and with r²SCAN's harmonic modes. HSE06's were 0.06 eV off for each Cl (a root mean square; 25% of these small enthalpies), within our bar of 0.2 eV, r²SCAN's 28%, DD-PBE0's 24% and HISS's 9%. HSE06's changes between metals were off by 12% of the measured changes, within our bar of 50%. None has dispersion, which would lower these open crystals, so errors may cancel there. HSE06's gap of amorphous InGaZnO₄ is 21% under measured ones, and DD-PBE0's and HISS's are 8 to 9% over.", "cell": {"atoms": "In40 Ga8 Zn24 O96", "side_Å": 13.02, "film's_density_g/cm³": 6.31}, "site": "cell 4, site 110 (In3Zn), an O that was chosen at random, apart from its cell's others", "that_O_in_the_perfect_film": {"its_metals_(and_how_many_O_each_has)": "Zn at 2.10 Å (4 O), In at 2.10 Å (5 O), In at 2.12 Å (5 O), In at 2.33 Å (6 O)", "Bader_charge_e": -1.31, "electron's_potential_energy_over_the_mean_at_O_eV": -0.1, "atoms_within_3.5_Å_of_it_xyz": "O 0.00 0.00 0.00; Zn 0.30 1.64 1.28; In -1.09 -1.01 1.49; In -0.79 0.55 -1.89; In 1.42 -1.55 -1.00; O 0.23 0.41 2.80; O 0.83 -0.48 -2.74; O -0.05 -3.02 -0.56; O 2.07 -2.19 0.90; O -0.08 2.67 -1.82; O 1.54 2.82 0.50; O -2.56 1.44 -1.43; O -1.58 2.52 1.41; O -2.63 -2.00 0.45; O -1.81 -1.33 -2.59; O -0.03 -2.51 2.43"}, "cell's_gap_eV": {"r²SCAN": 1.19, "HSE06": 2.26, "DD-PBE0": 3.0, "HISS": 3.17, "HSE06, relaxed": 2.32}, "calculated_static_permittivity_in_the_correction": 14.3, "charges": [{"charge": "+1", "starting_structures": "25", "it_is": "a chloride ion", "its_anions": [{"atom": "Cl", "its_metals_(and_how_many_O_each_has)": "Zn at 2.57 Å (4 O), In at 2.60 Å (5 O), In at 2.73 Å (5 O), In at 2.77 Å (5 O)", "Bader_charge_e": -0.69}], "from_the_chosen_site_Å": 0.12, "film's_change": {"furthest_move": "Zn by 1.48 Å", "move_over_0.5_Å": "5 Zn, 4 O and 2 In", "bonds_broken": "6 In–O and 6 Zn–O", "bonds_made": "3 In–O and 6 Zn–O"}, "atoms_within_3.5_Å_xyz": "Cl 0.00 0.00 0.00; Zn 0.35 1.87 1.72; In -1.10 -1.25 1.99; In -0.64 0.65 -2.57; In 1.75 -1.79 -1.19; O 1.11 -0.55 -2.71; O 0.24 0.37 2.97; O 1.76 2.49 0.68; O 0.18 -3.14 -0.70; O 0.13 2.65 -1.92; O -2.44 -2.11 0.59; O -1.51 2.57 1.38; O -2.35 1.48 -1.79; O -1.66 -1.40 -2.64; O 0.45 -2.49 2.40", "its_own_atoms'_wavenumbers_cm⁻¹": [253, 195, 142], "formation_energy_eV": {"r²SCAN": 0.94, "HSE06": 1.18, "DD-PBE0": 1.5, "HISS": 1.52, "HSE06, relaxed": 1.21}, "of_which_the_images'_correction_in_r²SCAN_eV": 0.09, "to_add_for_a_free_energy_eV": {"against": "1 bar of Cl₂ and 0.2 bar of O₂"}}, {"charge": "−1", "starting_structures": "35, of which 35 shared their charge with a band, or had no bond to hold it", "no_form": "r²SCAN found none here, and the hybrids weren't tried."}], "levels_from_the_conduction_edge_eV": "None was found: in r²SCAN no form kept further electrons at the defect, so there it's probably a shallow donor.", "formation_energy_of_this_site's_bare_vacancy,_before_any_settling_elsewhere,_by_charge_eV": {"+2": {"r²SCAN": 2.51, "HSE06": 2.79, "DD-PBE0": 3.47, "HISS": 4.03, "HSE06, relaxed": 2.81}, "0": {"r²SCAN": 3.52, "HSE06": 3.23, "DD-PBE0": 3.25, "HISS": 3.57, "HSE06, relaxed": 3.22}}, "energy_of_filling_it_from_½Cl₂,_with_electrons_at_the_conduction_edge_eV": {"from charge 0 to +1": {"r²SCAN": -2.58, "HSE06": -2.04, "DD-PBE0": -1.75, "HISS": -2.05, "HSE06, relaxed": -2.02}, "from charge +2 to +1": {"r²SCAN": -1.56, "HSE06": -1.6, "DD-PBE0": -1.97, "HISS": -2.5, "HSE06, relaxed": -1.6}}, "if_it_parts_into_that_vacancy_and_a_distant_ion": {"added_ions_compared_in_this_cell": 1, "formation_energy_of_the_lowest_at_−1_eV": {"r²SCAN": -0.28, "HSE06": -0.14, "DD-PBE0": -0.49, "HISS": -0.65, "HSE06, relaxed": -0.2}, "its_sum_with_the_neutral_vacancy's_eV": {"r²SCAN": 3.24, "HSE06": 3.09, "DD-PBE0": 2.76, "HISS": 2.93, "HSE06, relaxed": 3.02}, "level_(+1/−1)_with_that_sum,_from_the_conduction_edge_eV": {"r²SCAN": 1.15, "HSE06": 0.95, "DD-PBE0": 0.63, "HISS": 0.7, "HSE06, relaxed": 0.91}}, "notes": ["At charge +1, this is the form into which it settled while its hops were searched, 0.12 eV under the first search's lowest in r²SCAN. ", "At charge +1, the film doesn't go back once the defect is undone, but in r²SCAN stays 0.07 eV over where it began."], "note_on_the_runs": "A run of rough relaxations has up to four, with the time of all and the steps of the longest.", "run_times": ["rough r²SCAN relaxations of a search, in our DFT code, 31 runs (168 atoms): 133 to 1,266 s each on 4 vCPUs (AMD EPYC, Intel Xeon).", "relaxations with a learned potential, and not DFT (168 atoms): 6 s on one shared H100.", "r²SCAN relaxation and single point, in our DFT code, 3 runs (168 atoms): 167 to 558 s each on 8 vCPUs (AMD EPYC, Intel Xeon).", "single points in HSE06, DD-PBE0, HISS, with the search for lower states, in our DFT code, 2 runs (168 atoms): 52 to 58 s each on one H100.", "HSE06 relaxation and single point, in our DFT code, 2 runs (168 atoms): 22 to 25 s each on one H100.", "r²SCAN force constants by finite differences, in our DFT code, 3 runs (168 atoms): 161 to 673 s each on 8 vCPUs (AMD EPYC, Intel Xeon).", "the molecule Cl₂ in each method, with its modes, in our DFT code (2 atoms): 215 s on 8 vCPUs (AMD EPYC 9755).", "the molecule O₂ in each method, in our DFT code (2 atoms): 43 s on one H200.", "rough r²SCAN relaxations of a search, in our DFT code (168 atoms): 12 s on one H200.", "r²SCAN relaxation and single point, in our DFT code (168 atoms): 15 s on one H200.", "single points in HSE06, DD-PBE0, HISS, with the search for lower states, in our DFT code (168 atoms): 44 s on one H200.", "HSE06 relaxation and single point, in our DFT code (168 atoms): 25 s on one H200.", "single points in r²SCAN, HSE06, DD-PBE0, HISS, with the search for lower states, in our DFT code (168 atoms): 146 s on one H200.", "single points in HSE06, with the search for lower states, in our DFT code (168 atoms): 41 s on one H200."]}